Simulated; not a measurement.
{"formula": "YPO4", "space_group": "I4_1/amd", "property": "band gap under pressure", "method": {"name": "r²SCAN, from cells of slightly less and more volume with the shape and atoms relaxed, at 0 K", "program": "dft", "known_error": "In our tests of r²SCAN on nine mostly stiff crystals without moments, the gap's dE/d ln V was on average 1.0 eV from the measured one and its dE/dP 7 meV per GPa, though a soft crystal's error per GPa can be many times that."}, "notes": ["The remaining notes are on the crystal's structure and ground state.", "The gap in r²SCAN is typically 20 to 30% too narrow, by our tests."], "caution": "The crystal's structure or ground state is in some doubt; see the notes after the results.", "values": {"gap_slope_with_pressure_meV_per_GPa": 32.8, "gap_slope_with_log_volume_eV": -4.76, "least_direct_gap_slope_with_log_volume_eV": -5.59, "hydrostatic_bulk_modulus_GPa": 145}, "measured": ["The measured bulk modulus is 149 GPa, at room temperature, by x-ray diffraction under compression, on a powder (Lacomba-Perales et al., arXiv:0911.5669, 2009).", "A bulk modulus that is fitted to volumes under pressure depends on how fast the fit lets it rise with pressure, and can be off by several per cent. At room temperature it also tends to lie below its value at 0 K.", "Measured: bulk modulus 149 GPa (zircon, 300 K, synchrotron powder XRD)."], "structure": {"origin_choice": 2, "cell": {"a": 6.904, "c": 6.025}, "sites": [["Y", "4a", 0, 0.75, 0.125], ["P", "4b", 0, 0.25, 0.375], ["O", "16h", 0, 0.0754, 0.2157]], "relaxed_in": "r²SCAN", "starting_structure": "a measured one from the Crystallography Open Database"}, "ground_state": {"method": "r²SCAN", "program": "dft", "energy_above_hull_meV_per_atom": 0, "band_gap_eV": 6.59, "magnetic_order": "none"}, "notes_on_the_results": {"notes": ["With 2% less and more volume (steps of 0.02 in ln V), and the shape and atoms relaxed, the pressure changes by +3.08 and −2.72 GPa, which is a bulk modulus of 145 GPa. Each 1% of volume changes a by 0.42% and c by 0.16%.", "The r²SCAN gap changes by +95 meV when squeezed and by −96 meV when stretched, so dE/d ln V is −4.76 eV and dE/dP is 32.8 meV per GPa.", "The least direct gap changes by +111 meV when squeezed and by −112 meV when stretched, so its dE/d ln V is −5.59 eV and its dE/dP is 38.5 meV per GPa.", "The remaining notes are on the crystal's structure and ground state.", "Learned potentials relaxed some other structures of this formula and put them higher, and DFT didn't calculate them, so one may still be lower."]}, "run_times": {"this_property": ["r²SCAN relaxation in a fixed cell, 5 runs (12 atoms, 256 k-points): from 6 s (1 step) to 12 s (4 steps) on 16 vCPUs (AMD EPYC), summing to 45 s.", "r²SCAN single point with band energies, 3 runs (12 atoms, 4×4×4 k-mesh, bands at 41 k-points): 6 to 7 s each on 4 vCPUs (AMD EPYC), summing to 20 s.", "Together these used 13 vCPU-minutes."]}}